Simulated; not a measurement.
{"property": "adsorption energy", "adsorbate": "CH4", "adsorbate_name": "methane", "adsorbate_formula": "CH4", "surface": "bare Ag(111)", "series": ["Adsorption of the hydrides of C, N, O and F on bare Ag(111), changing the element", "Adsorption of CH4 on the close-packed faces of bare metals, changing the metal"], "definition": "The energy of the slab with one adsorbate, less those of the relaxed clean slab and the free adsorbate, so that a negative one means binding. It has no zero-point, thermal or spin–orbit term.", "method": "Plane-wave PAW DFT, with a dipole correction and Gaussian smearing of 0.2 eV, extrapolated to none. r²SCAN+rVV10 relaxed the slabs at a cutoff of 570 eV with a shifted 2×2 mesh, and their energies are single points with a shifted 4×4 mesh. rev-vdW-DF2 and vdW-DF2 each relaxed the lowest structure and its references again, with no search of its own (so a looser form may be lower in it) and with the slab scaled to its own lattice, at 510 eV (570 for vdW-DF2). The free adsorbate is in a box, at Γ with 0.01 eV of smearing. The DFT code's cutoffs are the middle of a smooth edge, and its single points have its search for lower electronic states. The slab's runs have no spin.", "slab": "The slab was cut from the bulk crystal, with 4 atomic layers. The lowest 2 are held at the bulk's places. Its cell has 64 Ag, and one adsorbate on one side, which is 0.87 per nm².", "search": "The learned potential PET-MAD with D3 and another learned potential proposed poses from 208 starts and 48 further moves. DFT took a few steps in 10 trials, and went on to relax 4. The search was for the whole molecule, and didn't look for its reactions, whose products may lie much lower. Starts were put in contact, so a barrier may lie between the gas and a structure here.", "known_errors": "Against 16 measured energies of NH₃ and small organic molecules on Cu, Ag, Au and Pt, r²SCAN+rVV10 failed our check. It missed them by 0.22 eV on average (31% of their mean), always binding too strongly, and changes between like cases by 0.22 eV (42%). The other methods' errors in the energies were 11% in rev-vdW-DF2, 34% in vdW-DF2 and 55% in RPBE (4 cases). Against the RPA on its own structures, on Cu, Ru, Mo and TiN, r²SCAN+rVV10 bound molecules more strongly by 0.42 eV on average (44%, in 38 cases), and atoms and radicals by 0.45 eV (12%, in 17). rev-vdW-DF2 did so by 21% and 13%. In 70 random cases, two searches that were at least as thorough as this one differed by over 0.05 eV in five (by up to 1.2 eV, or about 50%), and in a sixth only one of them found a minimum with the molecule whole. So a lower structure is missed in a few per cent or more. In 25 cases, 1.3 to 2 times the area moved the energy by 0.02 eV on average (1%), and 0.19 at most. On ten metallic faces two more held layers moved CO's and O's energies by 0.06 eV on average (2%), and by 0.13 at most.", "adsorption_energy_eV": {"r²SCAN+rVV10": -0.16, "rev-vdW-DF2": -0.1, "vdW-DF2": -0.12}, "agreement": "The 3 functionals agree on the sign. They span 0.06 eV, or 38% of r²SCAN+rVV10's value.", "in_r²SCAN+rVV10": {"geometry": {"about": "A bond here is a distance within 0.4 Å of the sum of two covalent radii, or 0.3 Å with H.", "binding": "No atom of it is within bonding distance of the surface, and it has no ordinary hydrogen bond.", "pair_that_comes_nearest_to_a_bond_ang": {"adsorbate C to surface Ag": 3.67}, "height_of_its_lowest_C_over_the_outermost_Ag_ang": 3.3, "its_most_changed_bonds_free_and_adsorbed_ang": {"C–H": [[1.087, 1.09], [1.087, 1.09], [1.088, 1.09], [1.088, 1.089]]}, "largest_move_in_the_slab_but_for_H_ang": {"Ag": 0.02}, "shortest_distance_to_its_periodic_images_ang": 9.75}, "parts_of_the_energy_eV": {"straining_the_slab": 0.0, "straining_the_adsorbate": 0.0, "joining_the_two_in_those_shapes": -0.16}, "rVV10's_term_within_the_whole_eV": -0.12, "bader_charges_e": {"net_on_the_adsorbate's_atoms": -0.02}, "dipole_of_the_free_adsorbate_debye": 0.0, "work_function_clean_and_covered_eV": [4.51, 4.4], "d_band_centre_of_the_clean_site_from_the_fermi_level_eV": {"Ag": -4.39}, "vibrations": {"about": "Harmonic and unscaled. The slab is fixed. Modes against the surface are rough, and those under 100 cm⁻¹ aren't listed.", "free_per_cm": [3151, 3149, 3149, 3031, 1561, 1561, 1326, 1325, 1325], "adsorbed_per_cm": [3135, 3117, 3116, 3003, 1542, 1542, 1316, 1316, 1303, 104, 102], "change_of_zero_point_energy_on_adsorption_eV": 0.01}, "structure": {"about": "In Å, from the slab's nearest atom, with z along the outward normal.", "cell_ang": [[11.53, 0.0, 0.0], [-5.765, 9.985, 0.0], [0.0, 0.0, 24.0]], "adsorbate": ["C -1.36 0.87 3.30", "H -1.34 -0.16 2.94", "H -0.48 1.39 2.93", "H -1.35 0.88 4.39", "H -2.25 1.37 2.94"], "nearest_atoms_of_the_slab": ["Ag 0.00 0.00 0.00", "Ag -1.45 2.50 0.00", "Ag -2.89 0.00 0.00", "Ag 1.44 2.50 0.00", "Ag -1.45 -2.50 0.00", "Ag -4.33 2.50 0.00", "Ag 2.88 0.00 0.01", "Ag 0.00 5.00 0.01", "Ag 1.44 -2.50 0.01", "Ag -2.89 5.00 0.01"]}}, "as_the_other_functionals_relaxed_it": {"rev-vdW-DF2": {"lattice_longer_by_percent": 0.8, "distance_from_its_C_to_Ag_ang": 3.7}, "vdW-DF2": {"lattice_longer_by_percent": 6.2, "distance_from_its_H_to_Ag_ang": 3.34}}, "orbital_levels_from_the_vacuum_eV": {"about": "An empty level within 1.2 eV of the vacuum is left out.", "r²SCAN+rVV10": {"free_adsorbate": {"highest_filled": -9.78}}}, "runs_below": "They are those on the slab with its adsorbate, and any that ran out of memory. The references' had like inputs, and are left out with their warnings. The first steps were stopped after six on purpose, which the DFT code can call a failure.", "run_times": ["relaxations with a learned potential, and not DFT (69 atoms): 11 s on one shared H100.", "search for poses with the learned potential PET-MAD-S 1.6.0 and D3 (69 atoms): 716 s on 16 vCPUs (AMD EPYC).", "r²SCAN+rVV10 first steps from several poses in the DFT code, 3 runs (69 atoms): 720 to 1,126 s each on 8 vCPUs (AMD EPYC, Intel Xeon).", "r²SCAN+rVV10 relaxation, 2 runs (69 atoms): 109 to 119 s each on 8 vCPUs (Intel Xeon).", "r²SCAN+rVV10 forces at displaced structures, for vibrations, in the DFT code (69 atoms): 5,200 s on 8 vCPUs (Intel Xeon).", "r²SCAN+rVV10 single point, 4 runs (69 atoms): 179 to 527 s each on 16 vCPUs (AMD EPYC, Intel Xeon).", "rev-vdW-DF2 relaxation (69 atoms): 53 s on 8 vCPUs (AMD EPYC).", "rev-vdW-DF2 single point (69 atoms): 67 s on 16 vCPUs (AMD EPYC).", "vdW-DF2 relaxation (69 atoms): 698 s on 8 vCPUs (Intel Xeon).", "vdW-DF2 single point (69 atoms): 260 s on 16 vCPUs (Intel Xeon)."]}